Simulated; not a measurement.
{"formula": "As2Te3", "space_group": "R-3m", "property": "point defect", "of": {"defect": "As vacancy"}, "method": {"name": "HSE06 supercell at one k-point, with the atoms held where r²SCAN+rVV10 left them after a search in PBEsol, and corrected for its size", "program": "VASP 6.6.1, with our DFT code for the band gap and the permittivities, and pydefect 0.10.1 for the correction", "known_error": "This sort of defect wasn't checked systematically, but donors' levels deeper than 0.1 eV were 0.3 eV from measured ones on average, and anion vacancies' 0.5 eV."}, "notes": ["Only the nearest neighbours are listed, so longer bonds may be left out.", "The remaining notes are on the crystal's structure and ground state.", "A real form can lie above another if it is made at high pressure or temperature. DFT can also misrank two forms, as r²SCAN puts rutile above anatase, and hcp Co above bcc."], "caution": "Some of these results are doubtful; see the notes after them.", "values": {"host_band_gap_eV": 0.52, "stable_charges": [1, -3], "transition_levels": [{"charges": "+1/-3", "above_valence_band_eV": 0.25, "below_conduction_band_eV": 0.27}]}, "structure": {"cell": {"a": 4.048, "c": 29.965}, "sites": [["As", "6c", 0, 0, 0.3949], ["Te", "3a", 0, 0, 0], ["Te", "6c", 0, 0, 0.2188]], "relaxed_in": "r²SCAN+rVV10", "starting_structure": "a calculated one from the Materials Project"}, "ground_state": {"method": "r²SCAN+rVV10", "program": "our DFT code", "energy_above_hull_meV_per_atom": 17, "magnetic_order": "none"}, "notes_on_the_results": {"notes": ["Charges from +1 to −3 were calculated, in a supercell of 50 atoms whose images lie 10.7 Å apart. There, at one mean-value k-point, away from Γ, VASP relaxed 24 defect structures with PBEsol, and then, with r²SCAN+rVV10, the best at each charge that the defect held. A relaxation stops, often at its first step in the second functional, once it is predicted to gain under 4 meV more in the first or 8 meV in the second, and that gain is counted. One that runs out of steps may have up to 50 meV left. The size correction (after Kumagai and Oba) uses a static permittivity taken as 33 to over 200 by axis. In our DFT code's perturbation theory with r²SCAN a polar vibration is too near zero in frequency to fix the permittivity, and that vibration is taken as real and very soft. That functional gives this crystal a direct gap of only 0.35 eV, so the permittivity is a rough one, from a coarse k-mesh that avoids the points of high symmetry.", "VASP then ran HSE06 on three of the defect's structures and on the perfect cell, with the atoms held. Those are the states that were stable in r²SCAN or might become so, and the hybrid hasn't tested any other charge. The valence-band top is the perfect cell's highest level, moved by r²SCAN's step from its k-point to the true top, and the gap of 0.5 eV is HSE06's by our DFT code. These values leave out spin–orbit coupling, which narrows the ground state's gap by 0.09 eV.", "A hybrid can put a charge's structures and spins in another order than r²SCAN+rVV10 does, and tends to favour bonds between anions. So any other one that r²SCAN+rVV10 had relaxed was to be repeated too, if by r²SCAN+rVV10's differences of energy it would come within 0.2 eV of being stable in HSE06, or within 0.8 eV where it has more such bonds than r²SCAN+rVV10's choice. That added two runs, at a charge of +1 and −1, but none of them changes the stable states.", "As the Fermi level rises through the gap, the defect's charge goes from +1 to −3. (+1/−3) lies 0.25 eV above the valence-band top and 0.27 eV below the conduction-band bottom. It takes more than one electron at once (negative U), and there the charge 0 lies 0.27 eV higher by a hydrogen-like estimate, −1 lies 0.44 eV higher and −2 lies 0.24 eV higher by a hydrogen-like estimate.", "Counting from the valence-band top, the study from r²SCAN+rVV10's energies, in the same gap, has (+1/−3) at 0.12 eV.", "At a charge of −3, its 6 nearest Te (at first 2.83 to 2.98 Å away) move about 0.05 Å inwards. At a charge of +1, one Te atom nearby moves 2.3 Å, into the empty site, and then has 2 Te at 2.78 Å.", "At a charge of −1 or above, the vacancy's holes can bond the anions around it in many ways. So further starting structures brought those anions together, or moved one towards the empty site. The most promising new structures, if any, were also relaxed in r²SCAN+rVV10, and count where it finds them clearly lower. A still lower one isn't ruled out. That near the conduction-band bottom, and at so high a charge, (+1/−3) may not lie in the gap at all, given the error of the correction for the cell's size.", "The remaining notes are on the crystal's structure and ground state.", "The crystal lies 17 meV per atom above another structure of this formula, a measured one (COD 9017478) in space group C2/m, whose strongest bonds, judged by their lengths, form chains.", "In r²SCAN+rVV10, a gap as narrow as this crystal's is often half the real one, or less."]}, "run_times": {"this_property": ["Our DFT code, r²SCAN single point, 2 runs (5 atoms): 6 s (100 k-points) and 7 s (338 k-points) on 4 vCPUs (AMD EPYC).", "Our DFT code, r²SCAN single point with band energies, 5 runs (5 atoms): from 5 s (144 k-points, bands at 4 k-points) to 11 s (200 k-points, bands at 106 k-points) on 4 vCPUs (AMD EPYC), summing to 39 s.", "Our DFT code, HSE06 single point with band energies (5 atoms, 121 k-points, bands at 6 k-points): 69 s on 16 vCPUs (AMD EPYC).", "Our DFT code, r²SCAN DFPT permittivity and Born charges with their ground state (5 atoms, 64 k-points): 4.0 min on 4 vCPUs (AMD EPYC).", "Our DFT code, r²SCAN DFPT Γ-point phonons with their ground state (5 atoms, 64 k-points): 5.3 min on 4 vCPUs (AMD EPYC).", "pydefect, finite-size charge corrections, 31 runs: 2 to 4 s each on 4 vCPUs, summing to 77 s.", "Its runs, timed or not, include those on the perfect crystal, and the semilocal search for the defect's structures."]}}